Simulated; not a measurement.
{"formula": "BaPdAuSn2", "space_group": "P4/nmm", "property": "plasma frequency and Fermi velocity", "method": {"name": "r²SCAN", "program": "The DFT code and BoltzTraP2 26.3.1", "known_error": "In our tests on 28 metals, its plasma frequencies missed the measured ones by 13% in the median and were mostly too high, most of all in the magnets Fe and FeSn, at 1.7 and 2.6 times the measured."}, "notes": ["BoltzTraP2 interpolated the bands from 544 irreducible k-points. The sums over the Fermi surface are at 300 K, without spin–orbit coupling. The plasma frequency is Drude's, unscreened. All electrons are taken to have one mean free path λ, which isn't calculated. Correlations that make electrons heavier are left out."], "values": {"plasma_frequency_eV": 4.29, "rms_fermi_velocity_1e5_m_per_s": 6.09, "resistivity_times_mean_free_path_1e-16_ohm_m2": 17.8, "lowest_plasma_frequency_eV": 2.46, "highest_plasma_frequency_eV": 4.96, "resistivity_times_mean_free_path_along_best_axis_1e-16_ohm_m2": 13.2, "resistivity_times_mean_free_path_along_worst_axis_1e-16_ohm_m2": 58.6}, "structure": {"origin_choice": 2, "cell": {"a": 4.817, "c": 10.997}, "sites": [["Ba", "2c", 0.25, 0.25, 0.2434], ["Pd", "2a", 0.75, 0.25, 0], ["Au", "2c", 0.25, 0.25, 0.6383], ["Sn", "2b", 0.75, 0.25, 0.5], ["Sn", "2c", 0.25, 0.25, 0.8922]], "relaxed_in": "r²SCAN", "starting_structure": "a calculated one from the Open Quantum Materials Database"}, "ground_state": {"method": "r²SCAN", "program": "dft", "energy_above_hull_meV_per_atom": 0, "magnetic_order": "none"}, "notes_on_the_results": {"notes": ["The plasma frequency is 4.96 eV in the ab plane and 2.46 along c, with a root mean square of 4.29. On their own k-mesh, these sums have 0.49 states per eV and atom at the Fermi level.", "The resistivity times λ is 13.2 × 10⁻¹⁶ Ω m² in the ab plane and 58.6 along c, with a harmonic mean of 17.8."]}, "run_times": {"this_property": ["r²SCAN single point with band energies (10 atoms, 192 k-points, bands at 40 k-points): 22 s on 4 vCPUs (AMD EPYC).", "r²SCAN single point with band energies, 6 runs (10 atoms, 192 k-points): from 11 s (bands at 92 k-points) to 32 s (bands at 544 k-points) on 16 vCPUs (AMD EPYC), summing to 1.9 min.", "BoltzTraP2, band interpolation and Boltzmann transport, 4 runs (10 atoms, 6 bands): from 6 s (40 irreducible k-points) to 10 s (544 irreducible k-points) on 4 vCPUs (AMD EPYC), summing to 30 s.", "Together these used 34 vCPU-minutes."]}}